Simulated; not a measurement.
{"formula": "NdPt4In", "space_group": "F-43m", "property": "phonon spectrum", "method": {"name": "harmonic phonons by finite displacements in r²SCAN", "program": "Our DFT code for the forces and phonopy 4.13 for the interpolation, with our own scripts for the force constants and sums", "known_error": "In our tests of r²SCAN, 11 of 136 crystals with a measured structure had an imaginary mode, and in 7 crystals whose lowest mode was at 20i to 73i cm⁻¹, VASP's lay within 9 cm⁻¹ of it."}, "notes": ["The force constants are from frozen waves at 3 distinct wavevectors, on a superlattice that is at least 10 Å across.", "The electrons are smeared by 0.15 eV, which weakens any anomaly that comes from the Fermi surface.", "The zone's boundary is listed only where a wave doubles the cell.", "In a metal an imaginary mode can depend on the functional: in our test on a compound without moments, one of about 70i cm⁻¹ in r²SCAN was a real 75 in PBEsol.", "The k-points can move a metal's low modes far: in our tests a denser mesh raised one by half in one metal, and made a large imaginary one real in another.", "The dispersion's lines are in the reciprocal axes of the conventional cell, and run from Γ up to the wave that doubles the primitive cell. A point with * is interpolated, which is least sure for the lowest branches, and can make a real mode imaginary.", "A negative frequency is an imaginary one.", "Our tests of these vibrations against measurement had no crystal with a partly filled 4f shell in the core.", "The values leave out spin–orbit coupling.", "The remaining notes are on the crystal's structure and ground state.", "Nd is calculated as trivalent, with its 4f electrons held in the core, so their moment and levels are left out. Its PAW file is pslibrary's, regenerated with an added f projector that was set by agreement with VASP.", "The ground state's values with spin–orbit coupling are our DFT code's without it, plus the changes that VASP finds in r²SCAN, since our DFT code can't add it with our PAW files that hold 4f electrons in the core."], "caution": "Some of these results are doubtful; see the notes after them.", "structure": {"cell": {"a": 7.654}, "sites": [["Nd", "4a", 0, 0, 0], ["Pt", "16e", 0.6244, 0.6244, 0.6244], ["In", "4c", 0.25, 0.25, 0.25]], "relaxed_in": "r²SCAN", "starting_structure": "a calculated one from the Materials Project"}, "values": {"has_imaginary_modes": true, "most_imaginary_frequency_cm-1": -26, "most_imaginary_at": "L", "highest_frequency_cm-1": 227, "optical_frequencies_at_gamma_cm-1": [-19, -19, -19, 59, 59, 59, 122, 122, 122, 133, 133, 171, 171, 171, 227], "frequencies_at_zone_boundary_cm-1": {"L": [-26, 12, 12, 53, 53, 59, 81, 81, 103, 105, 105, 125, 125, 129, 164, 164, 170, 212], "X": [-23, -23, 46, 46, 82, 82, 85, 85, 86, 98, 105, 126, 132, 132, 148, 148, 193, 198]}, "dispersion_cm-1": {"(ζ, 0, 0)": {"ζ = 0": [-19, -19, -19, 0, 0, 0, 59, 59, 59, 122, 122, 122, 133, 133, 171, 171, 171, 227], "ζ = 1/4*": [-17, -17, 12, 22, 22, 39, 60, 60, 62, 119, 123, 123, 129, 132, 169, 169, 172, 224], "ζ = 1/2*": [-19, -19, 40, 40, 40, 66, 66, 69, 73, 113, 119, 126, 126, 130, 162, 162, 176, 217], "ζ = 3/4*": [-22, -22, 45, 45, 63, 77, 78, 78, 94, 103, 106, 127, 129, 129, 153, 153, 184, 207], "ζ = 1": [-23, -23, 46, 46, 82, 82, 85, 85, 86, 98, 105, 126, 132, 132, 148, 148, 193, 198]}, "(ζ, ζ, 0)": {"ζ = 0": [-19, -19, -19, 0, 0, 0, 59, 59, 59, 122, 122, 122, 133, 133, 171, 171, 171, 227], "ζ = 1/4*": [-17, 7, 23, 23, 28, 53, 59, 62, 67, 120, 121, 124, 127, 131, 167, 168, 172, 222], "ζ = 1/2*": [-17, 38, 44, 47, 51, 60, 61, 75, 99, 105, 112, 121, 129, 130, 158, 162, 178, 211], "ζ = 3/4*": [-20, 43, 46, 47, 66, 73, 74, 82, 95, 100, 106, 124, 131, 133, 150, 153, 189, 201], "ζ = 1": [-23, -23, 46, 46, 82, 82, 85, 85, 86, 98, 105, 126, 132, 132, 148, 148, 193, 198]}, "(ζ, ζ, ζ)": {"ζ = 0": [-19, -19, -19, 0, 0, 0, 59, 59, 59, 122, 122, 122, 133, 133, 171, 171, 171, 227], "ζ = 1/8*": [-20, -12, -12, 18, 18, 36, 59, 59, 61, 122, 122, 122, 131, 131, 170, 170, 171, 225], "ζ = 1/4*": [-23, -3, -3, 40, 40, 59, 62, 62, 74, 120, 120, 124, 128, 128, 167, 167, 171, 220], "ζ = 3/8*": [-25, 10, 10, 51, 51, 60, 72, 72, 95, 112, 112, 125, 125, 127, 165, 165, 170, 214], "ζ = 1/2": [-26, 12, 12, 53, 53, 59, 81, 81, 103, 105, 105, 125, 125, 129, 164, 164, 170, 212]}}, "density_of_states": {"bin_width_cm-1": 20, "percent_of_modes": [3, 6, 14, 14, 8, 10, 17, 7, 7, 3, 5, 0], "percent_imaginary": 5.2}, "mean_frequency_cm-1": null, "zero_point_energy_meV_per_atom": null, "vibrational_entropy_J_per_K_mol_atoms": null, "isochoric_heat_capacity_J_per_K_mol_atoms": null}, "ground_state": {"method": "r²SCAN", "program": "our DFT code", "energy_above_hull_meV_per_atom": 0, "magnetic_order_without_4f_moments": "none"}, "notes_on_the_results": {"notes": ["The imaginary modes weren't calculated again with more k-points, although too few can make one where the bands are steep.", "There are imaginary modes at 3 of the 3 wavevectors that were calculated. The lowest calculated mode is 26i cm⁻¹ at L. It has 100% of its kinetic energy on Pt, and moves the atoms mostly across the wavevector. Pt moves furthest. So the crystal, as calculated, would distort at 0 K, unless zero-point motion prevents it. Heat can make such a structure stable, which harmonic phonons can't show.", "The sums over the modes don't count as values, since they need every mode to be real. With every imaginary mode, which is 5.2% of all, taken as a real one of the same size, the sums over the zone give a mean frequency of 99 cm⁻¹, a zero-point energy of 18.4 meV per atom, and at 298 K an entropy of 48.9 and a heat capacity of 24.3 J/(K·mol of atoms). The lowest gap in the spectrum runs from 133 to 148 cm⁻¹."]}, "run_times": {"this_property": ["Our DFT code, r²SCAN single point (6 atoms, 10×10×10 k-mesh): 8 s on 4 vCPUs (AMD EPYC).", "Our DFT code, r²SCAN single point, 12 runs: from 22 s (6 atoms, 10×10×10 k-mesh) to 85 s (12 atoms, 500 k-points) on 16 vCPUs, summing to 11 min.", "phonopy, phonon spectrum and thermal properties from given force constants (6 atoms): 2 s on 4 vCPUs (Intel Xeon).", "phonopy, phonon density of states from given force constants (6 atoms): 2 s on 4 vCPUs (Intel Xeon).", "phonopy, phonon dispersion from given force constants (6 atoms): 2 s on 4 vCPUs (Intel Xeon).", "Together these used 2.9 vCPU-hours."]}}